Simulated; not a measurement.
{"formula": "La2OS2", "space_group": "Ibam", "property": "relaxed structure and formation energy", "method": {"name": "r²SCAN", "program": "dft", "known_error": "On compounds other than oxides and halides in our tests, it missed measured formation enthalpies by 0.06 eV per atom and volumes by 1.6% on average. Its competing phases and elements may have used any of our builds. Put on one zero, their energies agreed within 0.13 meV per atom in nine of ten, but about one magnetic run in fifty ended in another state."}, "notes": ["A learned potential took the relaxation's first steps, and DFT finished it. No distortion of lower symmetry was looked for, except any that an order of spins or orbitals brings, so the crystal may be unstable against one.", "The hull is built from a list of measured and predicted phases of these elements, in the same method. Most of those were relaxed by a learned potential and then loosely by DFT, which in a few left the potential's cell as it was.", "The formation energy is relative to double hcp La, O₂ molecules and orthorhombic S₈.", "The gap in r²SCAN is typically 20 to 30% too narrow, by our tests."], "structure": {"cell": {"a": 6.516, "b": 11.687, "c": 5.938}, "sites": [["La", "8j", 0.2111, 0.1077, 0], ["O", "4a", 0, 0, 0.25], ["S", "8j", 0.1636, 0.3551, 0]], "relaxed_in": "r²SCAN", "before_relaxation": {"source": "a calculated one from the Alexandria database", "space_group": "Ibam", "cell": {"a": 6.573, "b": 11.618, "c": 5.932}, "sites": [["La", "8j", 0.2126, 0.1074, 0], ["O", "4a", 0, 0, 0.25], ["S", "8j", 0.1603, 0.3552, 0]]}}, "values": {"formation_energy_eV_per_atom": -2.97, "energy_above_hull_meV_per_atom": 26, "cohesive_energy_eV_per_atom": 6.29, "band_gap_eV": 1.45, "gap_is_direct": false, "least_direct_gap_eV": 1.71, "density_g_per_cm3": 5.26, "volume_Å3_per_atom": 22.61, "magnetic_order": "none", "dimensions_of_bonding": 3, "is_polar": false, "nearest_neighbours_Å": {"La–O": 2.38, "La–S": 2.91}, "neighbours": {"La": "2 O at 2.38 Å (77° apart) and 5 S at 2.91 to 3.11 Å [1 more S at 3.59 Å]", "O": "4 La at 2.38 Å", "S": "5 La at 2.91 to 3.11 Å"}, "shortest_distances_of_other_pairs_Å": {"La–La": 3.73}, "lowest_mixture_of_other_formulas": [{"formula": "La10OS14", "space_group": "I4_1/acd", "share_of_atoms": 0.556, "formation_energy_eV_per_atom": -2.622, "structure_is_from": "the Materials Project"}, {"formula": "La2O2S", "space_group": "P-3m1", "share_of_atoms": 0.444, "formation_energy_eV_per_atom": -3.46, "structure_is_from": "the Materials Project"}], "energy_above_that_mixture_meV_per_atom": 24}, "notes_on_the_results": {"notes": ["Through its 2 O and 5 S, La shares faces with 2 La, edges with 6 La, and corners with 8 La.", "The crystal lies 26 meV per atom above another structure of this formula, one from the Materials Project in space group P2_1/c. That structure has a formation energy of −2.997 eV per atom and 22.8 Å³ per atom, and is listed with 20 atoms in its primitive cell. On its own mesh of k-points, that structure's gap is 2.8 eV in r²SCAN.", "No moments survive from a start with parallel spins.", "The band gap is indirect, from Γ to the zone-boundary point k = (0, 1, 0). The least direct gap lies at the zone-boundary point k = (0, 1, 0). Here k is in the reciprocal axes of the conventional cell."]}, "run_times": {"relaxation_and_ground_state": ["The learned potential PET-MAD, first guess at the structure, which DFT may not use (10 atoms): 16 s on 4 vCPUs (AMD EPYC).", "r²SCAN single point, 2 runs (10 atoms): 6 s (48 k-points, spin-polarised) and 11 s (200 k-points) on 4 vCPUs (AMD EPYC).", "r²SCAN relaxation (10 atoms, 48 k-points, 4 steps): 11 s on 4 vCPUs (AMD EPYC).", "r²SCAN single point with band energies, 2 runs (10 atoms, 48 k-points): 10 s (bands at 14 k-points) and 21 s (bands at 65 k-points) on 4 vCPUs (AMD EPYC).", "Together these used 5.0 vCPU-minutes."]}}